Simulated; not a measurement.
{"guest": "Cl", "face": "RuAl(110)", "about": "Cl in place of Al, from the face inwards. That bears on whether it gathers at the face of a growing film of RuAl, or is buried in it. The face was cut from the crystal with a = 2.99 Å, with Al and Ru outermost. In r²SCAN+rVV10 a thinner clean slab has a lower magnetic state, which isn't used.", "method": "Plane-wave PAW DFT in VASP 6.6.1, with its usual datasets at 450 eV. rev-vdW-DF2 made the structures, from the proposals of the learned potential PET-MAD. RPBE, BEEF-vdW and r²SCAN+rVV10 are single points on those, with all lengths scaled to each one's own lattice. The face is an ideal one, in a small cell with no other defect, and energies are electronic unless they say otherwise. The slab is Al36Ru36, 10.6 Å thick with its lowest 24 atoms held, in a cell of 0.76 nm² by 24.1 Å. Its k-mesh is 3×3 for structures and 4×4 shifted for energies, which are extrapolated from a Gaussian smearing of 0.2 eV, and have a dipole correction. The slab's runs have no spin, and each state was tested for a magnet from one start in rev-vdW-DF2. Against rev-vdW-DF2's, lengths are +1.0% in RPBE, +0.6% in BEEF-vdW, -0.4% in r²SCAN+rVV10. The guest is counted from HCl less ½ H2, in the gas, and the atom that it replaces from solid Al, which needn't be in equilibrium with this compound.", "search": "One Al atom was replaced in each of 3 of its planes. At each site, PET-MAD relaxed 32 starts up to 1.5 Å off the site, and DFT the lowest one or two that stayed within 2.4 Å of it and left the other atoms on theirs. Any structure in which whole planes of the film had slid was set aside, even if lower, since these values are for the unfaulted film. The guest may be lower between the atoms, on top of the face, or where a neighbour has filled the site, none of which is sought here, and nor is any barrier.", "known_errors": ["Our check against measurements, mostly quoted ones, had only lone atoms in pure metals, with no halogen and only two on a lattice site. It added the interstitials' zero-point energies. For the deepest H's energy against the enthalpy of solution in the bulk, in 14 cases (H), rev-vdW-DF2 was off by a mean 0.11 eV (24% of their mean size), and by 21% in the changes between them, which met our mark. The first figure is 42% in RPBE, 52% in BEEF-vdW and 23% in r²SCAN+rVV10. For the face's state against the deepest, beside the enthalpy of segregation, in 15 cases (C, S, Si and H), rev-vdW-DF2 was off by a mean 0.29 eV (23% of their mean size), and by 56% in the changes between them, which missed our mark. The first figure is 25% in RPBE, 25% in BEEF-vdW and 30% in r²SCAN+rVV10. Those on a lattice site were off by 0.70 eV (50%) and 0.75 eV (79%), against measurements that we had marked beforehand as weak.", "In random samples, the differences between a case's states and tops moved by a mean 0.01 eV (1% of their mean size) and at most 0.10 eV, in 174 cases, with two more k-points each way in rev-vdW-DF2. Lone atoms' formation energies then moved by a mean 0.01 eV (1% of their mean size) and at most 0.14 eV, in 171 cases. The Bader charges' grid wasn't tested.", "Our DFT code, a second code with its own datasets, differed on the energies between states and tops by a mean 0.02 eV (1% of their mean size) and at most 0.14 eV, in 122 cases, and in r²SCAN+rVV10 by a mean 0.02 eV (1% of their mean size) and at most 0.15 eV, in 122 cases. It didn't repeat the formation energies.", "On lattice sites, a larger slab moved those differences in rev-vdW-DF2 by a mean 0.11 eV (13% of their mean size) and at most 0.53 eV, in 18 cases, and the formation energies by a mean 0.09 eV (5% of their mean size) and at most 0.59 eV, in 20 cases.", "Between the atoms, a larger slab moved those differences in rev-vdW-DF2 by a mean 0.08 eV (4% of their mean size) and at most 0.37 eV, in 9 cases, and the formation energies by a mean 0.05 eV (4% of their mean size) and at most 0.20 eV, in 9 cases.", "With three times the starts, on the same potential, 1 of 119 states and 1 of 15 tops were new or over 0.05 eV lower."], "sites": [{"site_under_the_outermost_atoms_Å": 0.0, "the_guest_lies": "beside or over the vacancy, rather than in it", "formation_energy_eV": {"rev-vdW-DF2": 1.38, "RPBE": 1.78, "BEEF-vdW": 1.5, "r²SCAN+rVV10": 1.51, "range": "0.40 eV, 26% of their mean size", "signs": "agree"}, "energy_over_that_at_4.2_Å_eV": {"rev-vdW-DF2": -3.33, "RPBE": -3.64, "BEEF-vdW": -3.65, "r²SCAN+rVV10": -3.73, "range": "0.40 eV, 11% of their mean size", "signs": "agree"}, "in_rev-vdW-DF2": {"move_off_the_site_Å": 1.77, "height_over_the_clean_face's_outermost_atoms_Å": 1.48, "nearest_neighbours_Å": {"Ru": [2.37, 2.37]}, "bader_charge_e": -0.46, "largest_move_of_a_film_atom_Å": 0.21, "it_and_its_neighbours_Å": "Cl 0.00 0.00 1.48; Ru -1.54 1.02 0.00; Ru -0.62 -1.76 0.02"}}, {"site_under_the_outermost_atoms_Å": 2.1, "the_guest_lies": "in the site", "formation_energy_eV": {"rev-vdW-DF2": 4.54, "RPBE": 5.28, "BEEF-vdW": 5.02, "r²SCAN+rVV10": 5.1, "range": "0.74 eV, 15% of their mean size", "signs": "agree"}, "energy_over_that_at_4.2_Å_eV": {"rev-vdW-DF2": -0.17, "RPBE": -0.14, "BEEF-vdW": -0.13, "r²SCAN+rVV10": -0.14, "range": "0.04 eV, 28% of their mean size", "signs": "agree"}, "in_rev-vdW-DF2": {"move_off_the_site_Å": 0.44, "height_over_the_clean_face's_outermost_atoms_Å": -1.74, "nearest_neighbours_Å": {"Ru": [2.3, 2.3, 2.4, 2.4, 2.79, 2.8], "Al": [2.78]}, "bader_charge_e": -0.45, "largest_move_of_a_film_atom_Å": 0.23, "it_and_its_neighbours_Å": "Cl 0.00 0.00 -1.74; Ru 0.32 -1.52 -0.04; Ru -0.72 1.37 -0.04; Ru 1.26 2.01 -2.12; Ru 2.24 -0.78 -2.12; Al 1.88 0.68 0.19; Ru -2.69 0.63 -2.11; Ru -1.70 -2.19 -2.12"}}, {"site_under_the_outermost_atoms_Å": 4.2, "the_guest_lies": "in the site", "formation_energy_eV": {"rev-vdW-DF2": 4.71, "RPBE": 5.42, "BEEF-vdW": 5.15, "r²SCAN+rVV10": 5.24, "range": "0.71 eV, 14% of their mean size", "signs": "agree"}, "in_rev-vdW-DF2": {"move_off_the_site_Å": 0.34, "height_over_the_clean_face's_outermost_atoms_Å": -4.22, "nearest_neighbours_Å": {"Ru": [2.36, 2.36, 2.36, 2.37, 2.8, 2.81, 2.82, 2.83], "Al": [2.78]}, "bader_charge_e": -0.45, "largest_move_of_a_film_atom_Å": 0.13, "it_and_its_neighbours_Å": "Cl 0.00 0.00 -4.22; Ru -1.59 -1.74 -4.21; Ru 2.33 -0.36 -4.21; Ru 0.38 -1.06 -6.30; Ru 0.38 -1.05 -2.13; Al 0.93 -2.62 -4.21; Ru -0.62 1.74 -6.32; Ru -0.62 1.75 -2.11; Ru -2.62 1.04 -4.21; Ru 1.39 2.46 -4.21"}}], "run_times": ["rev-vdW-DF2 single points on a crystal at several volumes in VASP, 2 runs (1 to 2 atoms): 364 to 379 s each on 16 vCPUs (AMD EPYC).", "RPBE single points on a crystal at several volumes in VASP, 2 runs (1 to 2 atoms): 19 to 29 s each on 16 vCPUs (AMD EPYC).", "BEEF-vdW single points on a crystal at several volumes in VASP, 2 runs (1 to 2 atoms): 347 to 378 s each on 16 vCPUs (AMD EPYC).", "r²SCAN+rVV10 single points on a crystal at several volumes in VASP, 2 runs (1 to 2 atoms): 96 to 100 s each on 16 vCPUs (AMD EPYC).", "a search with the learned potential PET-MAD, 4 runs (72 atoms): 47 to 74 s each on 16 vCPUs (AMD EPYC, Intel Xeon).", "rev-vdW-DF2 relaxation of a slab in VASP, with the learned potential PET-MAD choosing the steps, 6 runs (72 atoms): 670 to 1,494 s each on 16 vCPUs (AMD EPYC, Intel Xeon).", "rev-vdW-DF2 single point on a slab in VASP, with Bader's charges by critic2, 4 runs (72 atoms): 572 to 957 s each on 16 vCPUs (AMD EPYC, Intel Xeon).", "RPBE, BEEF-vdW and r²SCAN+rVV10 single points on a slab in VASP, 4 runs (72 atoms): 2,503 to 4,913 s each on 16 vCPUs (AMD EPYC, Intel Xeon).", "rev-vdW-DF2 test for spin in VASP, 4 runs (72 atoms): 1,574 to 14,131 s each on 16 vCPUs (AMD EPYC, Intel Xeon).", "rev-vdW-DF2 relaxation of a molecule, and its single points in four functionals, in VASP, 2 runs (2 atoms): 132 to 182 s each on 16 vCPUs (AMD EPYC)."]}